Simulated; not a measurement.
{"formula": "LaBi2O4F", "space_group": "P4/mmm", "property": "electric field gradients and quadrupole couplings", "method": {"name": "r²SCAN", "program": "dft", "known_error": "In our tests on 74 crystals, 83 quadrupole couplings of various elements lay typically 10% from the measured ones, and within 25% four times in five, though small ones can be far off."}, "notes": ["The gradients are for atoms at rest. Vzz is the tensor's principal value of largest size. A coupling is the size of eQVzz/h, for the isotope's tabulated quadrupole moment Q (Stone, IAEA, INDC(NDS)-0833, 2021, and for Bi arXiv:2503.19488). The gradients are calculated with harder PAW data than usual, which can change the gradients at elements other than Bi by about a tenth.", "Spin–orbit coupling is left out, which can move the gradients at and beside Bi. In our tests it moved some heavy elements' by next to nothing, and Bi's in Bi₂Se₃ by over half.", "The remaining notes are on the crystal's structure and ground state.", "The gap in r²SCAN is typically 20 to 30% too narrow, by our tests.", "With spin–orbit coupling a gap in r²SCAN is usually too narrow, so it needn't be nearer the real one than the gap without."], "caution": "Some of these results are doubtful; see the notes after them.", "structure": {"cell": {"a": 3.895, "c": 8.767}, "sites": [["La", "1a", 0, 0, 0], ["Bi", "2h", 0.5, 0.5, 0.2995], ["O", "4i", 0, 0.5, 0.1755], ["F", "1b", 0, 0, 0.5]], "relaxed_in": "r²SCAN", "starting_structure": "a calculated one from the Open Quantum Materials Database"}, "values": {"sites": {"La": {"Vzz_1e21_V_per_m2": -16.5, "asymmetry": 0.0, "isotope": "139La", "quadrupole_coupling_size_MHz": 81.9, "highest_NQR_line_MHz": 17.6}, "Bi": {"Vzz_1e21_V_per_m2": -26.2, "asymmetry": 0.0, "Vzz_axis": "along c", "isotope": "209Bi", "quadrupole_coupling_size_MHz": 267, "highest_NQR_line_MHz": 44.5}, "O": {"Vzz_1e21_V_per_m2": -7.73, "asymmetry": 0.99, "isotope": "17O", "quadrupole_coupling_size_MHz": 4.79, "highest_NQR_line_MHz": 1.27}, "F": {"Vzz_1e21_V_per_m2": -1.59, "asymmetry": 0.0}}}, "ground_state": {"method": "r²SCAN", "program": "dft", "energy_above_hull_meV_per_atom": 89, "magnetic_order": "none"}, "notes_on_the_results": {"notes": ["By Löwdin's projections, Bi's p orbital along the axis of Vzz holds 0.66 electrons, and the two across it 0.51 each on average. These counts move charge from anions to cations, so they compare only between sites with like neighbours, and to about 0.03 electron. In our tests an imbalance of under 0.2 electron followed the gradient poorly.", "Where the asymmetry is near 1, Vzz's sign and axis say little."]}, "run_times": {"this_property": ["r²SCAN single point with electric field gradients (8 atoms, 294 k-points, 800 eV cutoff): 15 s on 4 vCPUs (AMD EPYC).", "r²SCAN single point (8 atoms, 294 k-points): 9 s on 4 vCPUs (AMD EPYC).", "Together these used 96 vCPU-seconds."]}}